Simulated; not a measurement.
{"formula": "K2Cd(CN)4", "space_group": "Fd-3m", "property": "relaxed structure and ground state", "method": {"name": "AM05", "program": "VASP 6.6.1", "in_general": "The crystal is relaxed with density functional theory in VASP, a plane-wave PAW code, using AM05, a GGA functional, with spin. DFT starts from a learned potential's guess (PET-MAD or PET-OMat) where that lies near the starting structure, and from the starting structure too where the guess goes far. A few collinear magnetic orders are tried wherever a moment survives, and the relaxation keeps the starting symmetry unless such an order lowers it. All this is at 0 K, for perfectly ordered crystals, without zero-point energy, spin–orbit coupling, a Hubbard U or long-range dispersion forces. VASP gives the energies, forces and stresses, and our own optimiser moves the atoms and the cell, with the stress corrected for the finite cutoff."}, "structure": {"origin_choice": 2, "cell": {"a": 12.992}, "sites": [["K", "16c", 0, 0, 0], ["Cd", "8b", 0.375, 0.375, 0.375], ["C", "32e", 0.2777, 0.2777, 0.2777], ["N", "32e", 0.2257, 0.2257, 0.2257]], "relaxed_in": "AM05", "starting_structure": "a calculated one from the Materials Project", "before_relaxation": {"space_group": "Fd-3m", "origin_choice": 2, "cell": {"a": 13.063}, "sites": [["K", "16c", 0, 0, 0], ["Cd", "8b", 0.375, 0.375, 0.375], ["C", "32e", 0.2767, 0.2767, 0.2767], ["N", "32e", 0.2249, 0.2249, 0.2249]]}}, "values": {"volume_Å3_per_atom": 24.92, "density_g_per_cm3": 1.79, "band_gap_eV": 6.02, "least_direct_gap_eV": 6.1, "magnetic_order": "none"}, "notes_on_the_results": {"notes": ["Relaxed K₂Cd(CN)₄: space group Fd-3m, 22 atoms in the primitive cell, 24.92 Å³ per atom, 1.79 g/cm³", "Neighbours: K has 6 N at 2.97 Å [KN₆ octahedron, angles 77 to 103°]. Cd has 4 C at 2.19 Å [CdC₄ tetrahedron]. C has 1 N at 1.17 Å and 1 Cd at 2.19 Å (N–C–Cd 180°). N has 1 C at 1.17 Å and 3 K at 2.97 Å.", "Elemental C couldn't be calculated in AM05, so there is no formation energy.", "Magnetism: no moments survive from a start with parallel spins.", "Band gap (AM05): 6.02 eV, indirect, from X to Γ. The least direct gap is 6.10 eV, at X."]}, "run_times": {"this_calculation": ["The learned potential PET-MAD, first guess at the structure, which DFT may not use (22 atoms): 13 s on 4 vCPUs (AMD EPYC).", "VASP, AM05 single point, 2 runs (22 atoms): 40 s (2×2×2 k-mesh, spin-polarised, light settings) and 53 s (4×4×4 k-mesh) on 32 vCPUs.", "The learned potential PET-OMat, finite-difference Hessian to precondition DFT's relaxation (22 atoms): 5 s on 4 vCPUs (AMD EPYC).", "VASP, AM05 relaxation (22 atoms, 2×2×2 k-mesh, 4 steps): 2.0 min on 32 vCPUs (AMD EPYC).", "VASP, AM05 single point with band energies (22 atoms, 16 k-points, bands at 40 k-points): 2.1 min on 32 vCPUs (Intel Xeon).", "Together these used 3.1 vCPU-hours."]}}